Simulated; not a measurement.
{"material": "amorphous SiO₂/largely crystalline HfO₂ with an oxide layer of 75% W and 25% Pb", "family": "dipole layers between amorphous silica and largely crystalline hafnia", "design": {"dopant": "Pb", "codopant": "W", "share": 75}, "added_cations_1e14_per_cm2": {"Pb": 1.81, "W": 5.44}, "method": "Learned potentials made this structure. NEP89 quenched the two films, and PET-MAD relaxed them, and then, with every mass set to 25 u, melted the middle of the stack at 5000 K, held it at 3200 K for 4.5 ps, cooled it to 1400 K in 9 ps and then to 100 K, and relaxed it. r²SCAN at 500 eV (PAW, Γ point, dipole correction) then relaxed it for up to 12 steps, towards 0.12 eV/Å. Atoms tagged 0 stayed where the potentials put them, and those tagged 2 moved as one body. The undoped stacks' and crystalline oxides' values were calculated beforehand in the DFT code, with the same PAW files. A threshold shift is the vacuum step of a blank, which is the same stack with a layer of HfO₂, less this stack's.", "check_against_measurements": "This method missed its check: for six elements, differences between mean shifts were 0.32 V off, where 0.25 was allowed and predicting no change gives 0.44. That supports a large change's direction, and not its size. The other quantities are unchecked. No measured shift was compared for Pb. No measured shift was compared for W.", "limits": "There is no silicon channel, gate metal or fixed charge, and the layer was put at the interface by hand. The potentials have no explicit long-range electrostatics. PET-MAD's energies favour large dipoles more than r²SCAN's do, so it probably exaggerates differences between layers. The slab's free faces can set its gap. The melt's height is fixed by an assumed volume for each oxide, which the added thickness mostly repeats.", "note": "This is one small glass. Its step scatters from glass to glass by 0.6 to 1.2 V, depending on the layer, so only the mean of many is a prediction. A state's shares are as the DFT code divides it among the atoms, and another division would give other shares.", "zero_of_the_shifts": "The blank only adds HfO₂ to HfO₂, which should shift nothing, yet its vacuum step lies 0.26 ± 0.05 V from that of the stack with no layer, for an unknown cause. So the zero of these shifts is unsure by about that much, and those from the blank were mostly more negative than the measured ones.", "threshold_shift_of_all_cells_V": {"mean": -0.523, "standard_error": 0.065, "cells": 128, "mean_from_the_stack_with_no_layer": -0.258}, "r2SCAN": {"vacuum_step_hafnia_less_silica_eV": -1.575, "slab_gap_eV": 3.013, "highest_filled_state_shares": {"Si": 0.04, "O": 0.8, "Hf": 0.0, "W": 0.0, "Pb": 0.15}, "lowest_empty_state_shares": {"Si": 0.0, "O": 0.38, "Hf": 0.09, "W": 0.53, "Pb": 0.0}, "threshold_shift_V": -0.827, "largest_force_left_eV_per_angstrom": 0.102, "dopants": {"Pb": {"effective_coordination_number": 2.61, "oxygen_bond_angstrom": 2.269, "share_of_its_oxygens_on_Si": 0.67, "share_of_its_oxygens_on_Hf": 0.17}, "W": {"effective_coordination_number": 4.28, "oxygen_bond_angstrom": 1.82, "share_of_its_oxygens_on_Si": 0.19, "share_of_its_oxygens_on_Hf": 0.48}}, "Si_O_Si_bridges": 43, "oxygens_on_one_Si": 10, "O_O_bonds": 0}, "structure_from_the_learned_potentials": {"cell_angstrom": [10.5, 10.5, 31.0], "elements": "Si O O O O O Si Si Si O O Si O O O O Si O Si O O Si Si O O O Si O O Si O O Si Si O Si O Si O O Si Si Si O O O O O Si O O O O O O O O O Si O O O Si O Si O Si O O O Si O Hf Hf Hf O O O O O O O O O O O O Hf Hf Hf O O Hf Hf Hf O Hf Hf O Hf Hf O O O O O Hf O O O Hf Hf O Hf O O O Hf O Hf O O O O O O O O Hf O O O O O O Hf Hf Hf O Hf O O O O O O O W W O O W O O O O Pb W O O O O Pb O W O O O O W O O", "tags": "1110001011101001010110000001010001111000110010010101001010110110100101012222112221122111111211222121212111221111211122122111122222122121222111221111111111111111111111111111", "positions_angstrom": [[10.453, 7.503, 12.094], [8.714, 5.794, 10.132], [5.851, 1.979, 11.483], [1.648, 9.165, 5.87], [3.771, 7.743, 5.493], [7.476, 1.032, 6.134], [2.32, 2.605, 12.141], [8.667, 5.42, 8.547], [6.296, 5.21, 12.135], [1.678, 1.139, 12.419], [5.515, 4.425, 10.916], [5.131, 8.196, 6.28], [0.759, 8.957, 12.241], [7.151, 5.95, 8.427], [3.136, 3.356, 7.436], [6.656, 6.722, 11.553], [9.757, 3.975, 6.524], [7.573, 4.513, 12.722], [4.71, 3.02, 7.408], [3.408, 2.586, 10.909], [1.874, 4.545, 9.473], [0.182, 9.459, 6.486], [2.316, 7.725, 6.189], [6.136, 0.165, 8.156], [9.752, 8.157, 6.149], [8.655, 4.036, 7.713], [6.038, 0.501, 6.596], [2.62, 9.962, 10.677], [9.465, 2.635, 5.719], [1.628, 5.09, 11.003], [4.958, 1.707, 6.47], [1.26, 6.576, 5.77], [10.224, 6.617, 6.334], [3.89, 9.008, 11.037], [3.166, 3.316, 13.359], [4.941, 2.973, 10.54], [6.796, 10.132, 13.052], [5.891, 5.716, 7.438], [1.317, 1.88, 8.737], [0.708, 3.971, 7.241], [6.509, 9.736, 9.454], [3.566, 4.922, 13.286], [0.189, 0.71, 8.896], [9.818, 6.382, 7.906], [9.058, 7.994, 11.363], [0.458, 9.828, 8.062], [9.933, 0.17, 5.771], [5.224, 9.749, 10.43], [9.016, 1.282, 6.487], [1.122, 3.679, 11.739], [6.062, 6.858, 6.264], [0.122, 0.331, 10.454], [9.345, 1.273, 8.108], [4.539, 5.926, 8.329], [3.676, 7.643, 10.158], [2.402, 7.455, 7.799], [10.157, 6.717, 13.44], [9.585, 5.311, 5.596], [1.272, 10.312, 11.505], [2.955, 5.455, 11.877], [4.741, 8.423, 7.85], [7.645, 0.17, 10.254], [9.865, 6.594, 16.629], [5.104, 2.772, 8.952], [7.896, 7.188, 10.593], [5.697, 9.625, 5.773], [1.774, 3.389, 8.306], [0.733, 6.43, 11.064], [5.662, 4.224, 6.838], [1.098, 2.241, 19.786], [3.788, 7.325, 8.606], [7.252, 8.282, 9.499], [4.383, 4.544, 25.068], [7.883, 9.796, 25.086], [6.133, 1.879, 23.971], [7.883, 0.764, 23.693], [2.638, 7.397, 21.816], [9.406, 8.128, 16.472], [6.135, 8.502, 25.455], [4.384, 3.29, 23.483], [7.887, 8.545, 23.5], [4.85, 10.038, 16.096], [8.203, 0.013, 15.592], [6.131, 5.691, 25.5], [6.13, 0.445, 25.507], [9.595, 4.798, 21.789], [6.174, 2.098, 21.814], [2.489, 6.067, 20.024], [4.463, 8.537, 21.237], [6.197, 5.905, 20.022], [6.102, 7.352, 21.847], [4.383, 0.763, 23.686], [9.643, 6.182, 20.244], [0.858, 3.563, 21.404], [4.383, 9.798, 25.082], [0.883, 0.764, 23.686], [0.883, 4.545, 25.073], [7.897, 3.459, 21.39], [4.386, 8.543, 23.499], [6.229, 0.738, 19.885], [7.882, 4.543, 25.071], [1.353, 3.816, 16.244], [2.633, 0.448, 25.504], [8.269, 10.338, 20.444], [5.987, 9.87, 21.453], [0.923, 7.453, 19.88], [2.635, 7.133, 23.98], [9.63, 3.252, 25.446], [2.805, 4.605, 21.373], [9.654, 2.212, 21.639], [4.417, 3.26, 21.354], [1.022, 8.72, 21.402], [9.636, 8.504, 25.456], [7.727, 8.72, 21.404], [2.828, 9.852, 21.256], [2.508, 2.16, 21.889], [7.884, 6.019, 23.688], [9.632, 1.882, 23.975], [4.408, 6.914, 19.951], [9.635, 7.135, 23.981], [2.635, 5.692, 25.501], [4.226, 7.613, 17.114], [6.966, 10.356, 18.112], [9.65, 7.724, 21.782], [4.78, 4.16, 19.471], [2.634, 3.252, 25.438], [0.879, 3.291, 23.489], [9.634, 0.447, 25.507], [2.633, 1.881, 23.969], [7.883, 3.292, 23.486], [0.761, 4.941, 19.943], [9.633, 5.692, 25.501], [0.885, 6.016, 23.687], [7.79, 7.317, 19.954], [0.884, 8.542, 23.499], [9.583, 1.306, 19.546], [0.883, 9.798, 25.082], [6.134, 7.134, 23.979], [6.132, 3.25, 25.44], [8.427, 4.314, 17.694], [6.138, 4.622, 21.549], [8.118, 4.771, 19.784], [4.385, 6.017, 23.682], [2.633, 8.504, 25.453], [9.594, 6.091, 18.161], [7.672, 2.199, 19.775], [0.953, 6.484, 16.248], [7.254, 0.871, 11.903], [2.312, 5.203, 16.352], [8.616, 1.698, 12.498], [9.007, 5.379, 15.945], [2.365, 0.864, 20.125], [9.614, 10.438, 18.022], [6.432, 5.283, 18.054], [0.573, 10.462, 20.528], [5.323, 1.946, 18.201], [9.529, 4.547, 13.729], [5.236, 8.978, 17.433], [4.19, 1.48, 20.279], [9.538, 2.818, 18.178], [2.652, 5.544, 18.098], [4.085, 4.066, 16.549], [5.523, 8.459, 14.086], [4.015, 8.744, 12.59], [5.407, 3.634, 17.668], [2.966, 5.618, 14.624], [5.128, 5.349, 13.289], [2.532, 0.3, 18.533], [4.876, 9.456, 19.246], [8.344, 9.614, 17.019], [6.934, 3.328, 16.694], [6.859, 8.226, 16.923]]}, "structure_after_r2SCAN": {"cell_angstrom": [10.5, 10.5, 31.0], "elements": "Si O O O O O Si Si Si O O Si O O O O Si O Si O O Si Si O O O Si O O Si O O Si Si O Si O Si O O Si Si Si O O O O O Si O O O O O O O O O Si O O O Si O Si O Si O O O Si O Hf Hf Hf O O O O O O O O O O O O Hf Hf Hf O O Hf Hf Hf O Hf Hf O Hf Hf O O O O O Hf O O O Hf Hf O Hf O O O Hf O Hf O O O O O O O O Hf O O O O O O Hf Hf Hf O Hf O O O O O O O W W O O W O O O O Pb W O O O O Pb O W O O O O W O O", "tags": "1110001011101001010110000001010001111000110010010101001010110110100101012222112221122111111211222121212111221111211122122111122222122121222111221111111111111111111111111111", "positions_angstrom": [[10.448, 7.515, 12.078], [8.705, 5.798, 10.132], [5.825, 2.013, 11.479], [1.648, 9.165, 5.87], [3.771, 7.743, 5.493], [7.476, 1.032, 6.134], [2.298, 2.632, 12.131], [8.667, 5.42, 8.547], [6.261, 5.234, 12.12], [1.673, 1.159, 12.405], [5.473, 4.46, 10.9], [5.131, 8.196, 6.28], [0.757, 8.964, 12.231], [7.151, 5.95, 8.427], [3.136, 3.356, 7.436], [6.642, 6.741, 11.542], [9.757, 3.975, 6.524], [7.526, 4.521, 12.712], [4.71, 3.02, 7.408], [3.379, 2.622, 10.893], [1.86, 4.552, 9.465], [0.182, 9.459, 6.486], [2.316, 7.725, 6.189], [6.136, 0.165, 8.156], [9.752, 8.157, 6.149], [8.655, 4.036, 7.713], [6.038, 0.501, 6.596], [2.618, 9.981, 10.666], [9.465, 2.635, 5.719], [1.605, 5.109, 10.986], [4.958, 1.707, 6.47], [1.26, 6.576, 5.77], [10.224, 6.617, 6.334], [3.883, 9.021, 11.029], [3.142, 3.352, 13.345], [4.916, 2.999, 10.533], [6.745, 10.162, 13.036], [5.891, 5.716, 7.438], [1.317, 1.88, 8.737], [0.708, 3.971, 7.241], [6.51, 9.743, 9.457], [3.529, 4.959, 13.273], [0.189, 0.71, 8.896], [9.818, 6.382, 7.906], [9.046, 8.007, 11.362], [0.458, 9.828, 8.062], [9.933, 0.17, 5.771], [5.228, 9.752, 10.433], [9.016, 1.282, 6.487], [1.095, 3.704, 11.731], [6.062, 6.858, 6.264], [0.118, 0.337, 10.454], [9.345, 1.273, 8.108], [4.539, 5.926, 8.329], [3.676, 7.654, 10.155], [2.402, 7.455, 7.799], [10.147, 6.698, 13.406], [9.585, 5.311, 5.596], [1.272, 10.323, 11.502], [2.926, 5.482, 11.861], [4.741, 8.423, 7.85], [7.64, 0.183, 10.256], [9.796, 6.597, 16.584], [5.104, 2.772, 8.952], [7.891, 7.198, 10.585], [5.697, 9.625, 5.773], [1.774, 3.389, 8.306], [0.717, 6.453, 11.03], [5.662, 4.224, 6.838], [1.002, 2.26, 19.72], [3.788, 7.325, 8.606], [7.254, 8.29, 9.488], [4.265, 4.586, 25.01], [7.765, 9.838, 25.028], [6.015, 1.921, 23.913], [7.765, 0.806, 23.636], [2.52, 7.425, 21.762], [9.318, 8.125, 16.399], [6.016, 8.544, 25.398], [4.266, 3.333, 23.425], [7.769, 8.588, 23.443], [4.752, 9.938, 15.999], [8.071, -0.029, 15.522], [6.013, 5.733, 25.443], [6.012, 0.487, 25.449], [9.474, 4.817, 21.741], [6.055, 2.126, 21.765], [2.372, 6.081, 19.976], [4.349, 8.547, 21.167], [6.094, 5.916, 19.951], [5.993, 7.381, 21.79], [4.265, 0.805, 23.628], [9.531, 6.198, 20.201], [0.744, 3.575, 21.345], [4.264, 9.84, 25.025], [0.764, 0.807, 23.629], [0.765, 4.587, 25.016], [7.775, 3.471, 21.327], [4.267, 8.585, 23.442], [6.114, 0.732, 19.791], [7.763, 4.585, 25.014], [1.274, 3.838, 16.158], [2.515, 0.49, 25.446], [8.148, 10.354, 20.375], [5.866, 9.886, 21.365], [0.813, 7.473, 19.831], [2.516, 7.176, 23.922], [9.511, 3.294, 25.389], [2.7, 4.619, 21.312], [9.538, 2.229, 21.565], [4.312, 3.281, 21.293], [0.907, 8.745, 21.338], [9.518, 8.546, 25.399], [7.611, 8.738, 21.343], [2.712, 9.861, 21.156], [2.392, 2.172, 21.829], [7.766, 6.061, 23.63], [9.514, 1.924, 23.917], [4.298, 6.909, 19.906], [9.516, 7.177, 23.924], [2.517, 5.734, 25.443], [4.151, 7.535, 17.08], [6.834, 10.324, 18.042], [9.533, 7.751, 21.726], [4.686, 4.137, 19.401], [2.516, 3.294, 25.381], [0.76, 3.334, 23.432], [9.516, 0.489, 25.45], [2.515, 1.923, 23.912], [7.764, 3.334, 23.428], [0.646, 4.959, 19.908], [9.515, 5.734, 25.444], [0.766, 6.058, 23.629], [7.672, 7.335, 19.897], [0.765, 8.584, 23.442], [9.466, 1.31, 19.479], [0.765, 9.841, 25.024], [6.016, 7.176, 23.922], [6.014, 3.292, 25.382], [8.323, 4.331, 17.636], [6.026, 4.648, 21.486], [8.011, 4.785, 19.73], [4.266, 6.059, 23.625], [2.515, 8.546, 25.396], [9.495, 6.114, 18.116], [7.538, 2.204, 19.712], [0.89, 6.506, 16.235], [7.221, 0.894, 11.892], [2.244, 5.214, 16.31], [8.598, 1.708, 12.477], [8.956, 5.373, 15.892], [2.263, 0.889, 20.046], [9.485, 10.433, 17.962], [6.326, 5.274, 17.993], [0.464, 10.484, 20.462], [5.195, 1.932, 18.106], [9.502, 4.532, 13.682], [5.132, 8.926, 17.373], [4.076, 1.499, 20.22], [9.424, 2.839, 18.147], [2.553, 5.507, 18.07], [3.994, 4.076, 16.462], [5.536, 8.413, 14.015], [3.99, 8.763, 12.583], [5.3, 3.625, 17.601], [2.903, 5.67, 14.591], [5.092, 5.39, 13.274], [2.416, 0.32, 18.456], [4.739, 9.439, 19.17], [8.232, 9.586, 16.956], [6.839, 3.33, 16.641], [6.78, 8.178, 16.912]]}, "run_times": ["melt and quench of 2 cells with the learned potential PET-MAD, 64 runs (172 atoms): 2,232 to 5,396 s each on 4 vCPUs (AMD EPYC, Intel Xeon).", "r²SCAN relaxation, 128 runs (172 atoms): 120 to 1,000 s each on 16 vCPUs (AMD EPYC, Intel Xeon).", "HSE06 single point, 4 runs (172 atoms): 479 to 562 s each on 16 vCPUs (AMD EPYC)."]}